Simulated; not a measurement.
{"formula": "AmTaN3", "space_group": "Pnma", "property": "plasma frequency and Fermi velocity", "method": {"name": "r²SCAN", "program": "The DFT code and BoltzTraP2 26.3.1", "known_error": "In our tests on 28 metals, its plasma frequencies missed the measured ones by 13% in the median and were mostly too high, most of all in the magnets Fe and FeSn, at 1.7 and 2.6 times the measured."}, "notes": ["BoltzTraP2 interpolated the bands from 972 irreducible k-points. The sums over the Fermi surface are at 300 K, without spin–orbit coupling. The plasma frequency is Drude's, unscreened. All electrons are taken to have one mean free path λ, which isn't calculated. Correlations that make electrons heavier are left out.", "In reality an actinide's 5f bands are much changed by spin–orbit coupling and by correlation, which are left out, so these figures are only a rough guide wherever those bands reach the Fermi level.", "These are the figures of the magnetic order that is given, and can change much with that order.", "The remaining notes are on the crystal's structure and ground state.", "Nearly all the compounds of Am from which the hull is built are copies of like elements' compounds, so a missing competing phase is likelier than usual.", "A partly filled 5f shell has several states in r²SCAN, and a calculation can end in one that is up to 0.1 eV per atom above the lowest, with another gap and another ranking of the magnetic orders. In our tests, r²SCAN's volumes for metals with moments on americium ran from 4 to 15% too large. In our tests against measurement, r²SCAN bound trivalent americium too weakly, by about 0.8 eV for each Am atom, and tetravalent by 0.4. So it can make americium divalent where it really isn't.", "The ground state's moments on americium are the spins alone, without the orbital moments that spin–orbit coupling brings. In trivalent americium, the usual kind, the orbital moment cancels the spin, so americium may really have no moment.", "DFT can miss strong correlation in the 5f bands of americium, so the real states at the Fermi level may be quite different.", "r²SCAN can give a metal moments that are too large, or that the real one lacks, and can choose the wrong order."], "values": {"plasma_frequency_eV": 1.18, "rms_fermi_velocity_1e5_m_per_s": 1.22, "resistivity_times_mean_free_path_1e-16_ohm_m2": 48.2, "lowest_plasma_frequency_eV": 0.99, "highest_plasma_frequency_eV": 1.38, "resistivity_times_mean_free_path_along_best_axis_1e-16_ohm_m2": 36.1, "resistivity_times_mean_free_path_along_worst_axis_1e-16_ohm_m2": 67.4, "spin_polarisation_of_current_percent": 100}, "structure": {"cell": {"a": 5.676, "b": 7.941, "c": 5.58}, "sites": [["Am", "4c", 0.0418, 0.25, 0.5016], ["Ta", "4a", 0, 0, 0], ["N", "4c", 0.4707, 0.25, 0.5842], ["N", "8d", 0.1836, 0.5392, 0.6825]], "relaxed_in": "r²SCAN", "starting_structure": "a guess, made by putting other elements into another crystal's structure, with its cell estimated from like compounds, by learned potentials and a fit to DFT's volumes"}, "ground_state": {"method": "r²SCAN", "program": "dft", "energy_above_hull_meV_per_atom": 88, "magnetic_order": "ferromagnetic"}, "notes_on_the_results": {"notes": ["The plasma frequency is 1.38 eV along b, 1.14 along c and 0.99 along a, with a root mean square of 1.18.", "The resistivity times λ is 36.1 × 10⁻¹⁶ Ω m² along b, 50.7 along c and 67.4 along a, with a harmonic mean of 48.2.", "The mean plasma frequency is 1.18 eV for the majority spin and 0.00 eV for the minority spin, which add in squares. In these sums the two spins have 0.45 and 0.00 states per eV and atom. With one relaxation time, the current's spin polarisation is 100%, in favour of the majority spin."]}, "run_times": {"this_property": ["r²SCAN single point with band energies, 10 runs (20 atoms, 350 k-points, spin-polarised): from 69 s (bands at 60 k-points) to 3.6 min (bands at 324 k-points) on 16 vCPUs (Intel Xeon), summing to 26 min.", "BoltzTraP2, band interpolation and Boltzmann transport, 4 runs (20 atoms, 17 bands): from 3 s (60 irreducible k-points) to 8 s (972 irreducible k-points) on 4 vCPUs, summing to 18 s.", "Together these used 6.9 vCPU-hours."]}}